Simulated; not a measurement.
{"formula": "MnPdTe4", "space_group": "C2/m", "property": "electric field gradients and quadrupole couplings", "method": {"name": "r²SCAN+rVV10", "program": "our DFT code", "known_error": "In our tests on 74 crystals, none a known magnet or with a U, 83 quadrupole couplings lay typically 10% from the measured ones, but small ones can be far off, and in four salts with nearly degenerate d orbitals Fe's Mössbauer splittings were mostly 1.6 to 3 times too large."}, "notes": ["The gradients are for atoms at rest. Vzz is the tensor's principal value of largest size. A coupling is the size of eQVzz/h, for the isotope's tabulated quadrupole moment Q (Stone, IAEA, INDC(NDS)-0833, 2021). A site's number counts its element's sites in the structure's order.", "Spin–orbit coupling is left out, which can move the gradients at and beside Te. In our tests it moved some heavy elements' by next to nothing, and Bi's in Bi₂Se₃ by over half.", "The gradient at Pd is what is left of large parts that cancel. In our repeats of gradients over 0.3 × 10²¹ V/m² that passed our other checks, our DFT code's and VASP's sizes differed by over a quarter at 3 of 36 sites of Pd and 12 of 55 of Pt.", "The gradients are those of the magnetic state, whose order, uneven filling of the orbitals or slight distortion can give a site a gradient or an asymmetry that the structure's symmetry forbids. Where it makes a site's atoms differ, the largest is given. An NQR line leaves out the hyperfine field of that order, which would split it.", "The remaining notes are on the crystal's structure and ground state.", "r²SCAN+rVV10 can give a metal moments that are too large, or that the real one lacks, and can choose the wrong order."], "caution": "Some of these results are doubtful; see the notes after them.", "values": {"sites": {"Mn": {"Vzz_1e21_V_per_m2": 1.5, "asymmetry": 0.23, "Vzz_axis": "at 39° to its shortest bond (to Te)", "isotope": "55Mn", "quadrupole_coupling_size_MHz": 12.0, "highest_NQR_line_MHz": 3.55}, "Pd": {"Vzz_1e21_V_per_m2": 1.15, "asymmetry": 0.73, "isotope": "105Pd", "quadrupole_coupling_size_MHz": 18.3, "highest_NQR_line_MHz": 5.06}, "Te1": {"Vzz_1e21_V_per_m2": -15.0, "asymmetry": 0.7}, "Te2": {"Vzz_1e21_V_per_m2": 20.1, "asymmetry": 0.14}}}, "structure": {"cell": {"a": 13.082, "b": 3.99, "c": 6.973, "beta": 123.24}, "sites": [["Mn", "2a", 0, 0, 0], ["Pd", "2d", 0, 0.5, 0.5], ["Te", "4i", 0.1301, 0, 0.4663], ["Te", "4i", 0.3695, 0, 0.0357]], "relaxed_in": "r²SCAN+rVV10", "starting_structure": "a calculated one, made by putting other elements into a structure from the Materials Project or the Crystallography Open Database and relaxing it with the learned potential PET-OMat"}, "ground_state": {"method": "r²SCAN+rVV10", "program": "our DFT code", "energy_above_hull_meV_per_atom": 24, "magnetic_order": "antiferromagnetic"}, "notes_on_the_results": {"notes": ["By Löwdin's projections, Mn's d orbitals hold 5.51 electrons, and dxy + dx²−y² − (dxz + dyz)/2 − dz² is +0.04, with z along the axis of Vzz. These counts move charge from anions to cations, so they compare only between sites with like neighbours, and to about 0.03 electron. A positive imbalance makes Vzz more positive, but uneven p orbitals, which aren't counted, often outweigh it.", "At Pd, Te1 and Te2, a coarser mesh of k-points may change the gradient by up to a quarter, or by 0.04 × 10²¹ V/m² where it is small."]}, "run_times": {"this_property": ["Our DFT code, r²SCAN+rVV10 single point with electric field gradients, 2 runs (12 atoms, spin-polarised): 47 s (320 k-points) and 83 s (735 k-points) on 16 vCPUs (AMD EPYC).", "Our DFT code, r²SCAN+rVV10 single point (12 atoms, 320 k-points, spin-polarised): 65 s on 16 vCPUs (AMD EPYC).", "Together these used 52 vCPU-minutes."]}}